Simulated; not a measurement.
{"formula": "Cs2AgGdCl6", "space_group": "Fm-3m", "property": "relaxed structure and formation energy", "method": {"name": "r²SCAN+rVV10", "program": "dft"}, "notes": ["A learned potential took the relaxation's first steps, and DFT finished it. No distortion of lower symmetry was looked for, except any that an order of spins or orbitals brings, so the crystal may be unstable against one.", "The hull is built from a list of measured and predicted phases of these elements, in the same method. Most of those were relaxed by a learned potential and then loosely by DFT, which in a few left the potential's cell as it was.", "In our tests the cohesive energies of 22 transition metals missed by 0.4 eV per atom on average, and a compound carries its elements' errors in proportion.", "Our list of phases has no other structure of this formula, so none was compared.", "The relaxed crystal is itself among the listed phases, one from the Materials Project.", "The gap of a halide in r²SCAN+rVV10 is typically 25 to 35% too narrow, by our tests.", "r²SCAN+rVV10 can choose the wrong magnetic order, or give one to a crystal that really has none."], "caution": "Some of these results are doubtful; see the notes after them.", "structure": {"cell": {"a": 10.677}, "sites": [["Cs", "8c", 0.25, 0.25, 0.25], ["Ag", "4a", 0, 0, 0], ["Gd", "4b", 0.5, 0.5, 0.5], ["Cl", "24e", 0.2522, 0, 0]], "relaxed_in": "r²SCAN+rVV10", "before_relaxation": {"source": "a calculated one from the Materials Project", "space_group": "Fm-3m", "cell": {"a": 10.911}, "sites": [["Cs", "8c", 0.25, 0.25, 0.25], ["Ag", "4a", 0, 0, 0], ["Gd", "4b", 0.5, 0.5, 0.5], ["Cl", "24e", 0.2548, 0, 0]]}}, "values": {"formation_energy_eV_per_atom": -2.212, "energy_above_hull_meV_per_atom": 0, "cohesive_energy_eV_per_atom": 3.9, "band_gap_eV": 3.17, "gap_is_direct": false, "least_direct_gap_eV": 3.22, "density_g_per_cm3": 4.06, "volume_Å3_per_atom": 30.43, "magnetic_order": "ferromagnetic", "kind_of_order_is_decided_in_this_method": false, "net_moment_μB_per_formula_unit": 7.0, "dimensions_of_bonding": 3, "is_polar": false, "nearest_neighbours_Å": {"Gd–Cl": 2.65, "Ag–Cl": 2.69, "Cs–Cl": 3.78}, "neighbours": {"Cs": "12 Cl at 3.78 Å [CsCl₁₂ cuboctahedron]", "Ag": "6 Cl at 2.69 Å [AgCl₆ octahedron]", "Gd": "6 Cl at 2.65 Å [GdCl₆ octahedron]", "Cl": "1 Gd at 2.65 Å, 1 Ag at 2.69 Å and 4 Cs at 3.78 Å"}, "lowest_mixture_of_other_formulas": [{"formula": "Cs2GdCl5", "space_group": "Pnma", "share_of_atoms": 0.8, "formation_energy_eV_per_atom": -2.577, "structure_is_from": "the Materials Project"}, {"formula": "AgCl", "space_group": "Fm-3m", "share_of_atoms": 0.2, "formation_energy_eV_per_atom": -0.673, "structure_is_from": "the Materials Project"}], "energy_above_that_mixture_meV_per_atom": -16}, "notes_on_the_results": {"notes": ["Another state ties with parallel spins, which are shown by convention.", "Through its 6 Cl, Ag shares corners with 6 Gd. Through its 6 Cl, Gd shares corners with 6 Ag. That count leaves out Cs.", "The formation energy is relative to bcc Cs, fcc Ag, ferromagnetic hcp Gd and Cl₂ molecules.", "The magnetic order is undecided, since the lowest states are too close to rank with confidence. The spins lie 7.5 Å or more apart and hardly couple, so they would be paramagnetic at all but the lowest temperatures.", "The band gap runs from the top of the valence bands at L in the majority spin to the bottom of the conduction bands at Γ in the other. The least direct gap within one spin lies at L."], "on_the_method": {"known_error": "On compounds with a large volume per atom in our tests, it missed measured formation enthalpies by 0.06 eV per atom and volumes by 1.7% on average. Its competing phases and elements may have used any of our builds. Put on one zero, their energies agreed within 0.13 meV per atom in nine of ten, but about one magnetic run in fifty ended in another state."}}, "run_times": {"relaxation_and_ground_state": ["r²SCAN+rVV10 single point, 5 runs (10 atoms, spin-polarised): from 9 s (3×3×3 k-mesh) to 25 s (128 k-points) on 4 vCPUs (Intel Xeon), summing to 84 s.", "r²SCAN+rVV10 single point, 3 runs (20 atoms, spin-polarised): from 8 s (32 k-points, light settings) to 25 s (64 k-points) on 16 vCPUs, summing to 47 s.", "r²SCAN+rVV10 relaxation (10 atoms, 3×3×3 k-mesh, spin-polarised, 5 steps): 23 s on 4 vCPUs (Intel Xeon).", "r²SCAN+rVV10 single point with band energies (10 atoms, 128 k-points, bands at 20 k-points, spin-polarised): 25 s on 16 vCPUs (Intel Xeon).", "r²SCAN+rVV10 single point with band energies (10 atoms, 128 k-points, bands at 5 k-points, spin-polarised): 25 s on 4 vCPUs (Intel Xeon).", "Together these used 28 vCPU-minutes."]}}